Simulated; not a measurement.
{"formula": "La3Pd4Al2", "space_group": "C2/m", "property": "optical response and colour of a metal", "method": {"name": "r²SCAN", "program": "dft", "known_error": "In our tests on 21 metals, its reflectance near 633 nm missed the measured one by 4 percentage points in the median, but by 19 to 28 in copper, TiN and AuAl₂, and in an earlier test by 38 in VN."}, "notes": ["The spectrum is that of independent particles, without local fields or spin–orbit coupling. The free electrons' damping isn't calculated, but taken as 0.1 eV. The transitions between bands are smeared by 0.1 eV, and their lifetimes, which would smooth peaks and dips, are left out.", "A reflectance is a flat surface's at normal incidence, and the colour is that of its mirror reflection in daylight. They and ε are means over polarisations. The film is free-standing and has that mean ε, and the sunlight is AM1.5G. The sphere is far smaller than the wavelength, and a value for a range is a mean over photon energy.", "r²SCAN misplaces the f levels of La, so the transitions from or to them are unreliable.", "The lowest plasmon is taken as the first energy at which ε₁ rises through zero with an ε₂ under 2, or under 5 if that zero is sharp. The strongest peak of energy loss can lie far higher. Over 8 eV ε₁ often grazes zero, so the plasmon can be many eV wide, and another zero could have counted. Its energy hasn't been tested against measurement."], "structure": {"cell": {"a": 10.564, "b": 4.392, "c": 8.818, "beta": 98.43}, "sites": [["La", "2a", 0, 0, 0], ["La", "4i", 0.3789, 0, 0.6167], ["Pd", "4i", 0.0892, 0, 0.6407], ["Pd", "4i", 0.2764, 0, 0.9109], ["Al", "4i", 0.3176, 0, 0.2101]], "relaxed_in": "r²SCAN", "starting_structure": "a calculated one from the Alexandria database"}, "values": {"unscreened_plasma_energy_of_free_electrons_eV": 3.2, "least_unscreened_plasma_energy_over_polarisations_eV": 2.57, "polarisation_of_plasmon_and_onset": "in the direction in which the crystal conducts best", "lowest_plasmon_eV": 11.9, "interband_onset_eV": null, "reflectance_percent": {"450 nm": 42, "550 nm": 51, "633 nm": 58, "650 nm": 60}, "permittivity_at_633_nm": {"ε1": -6.0, "ε2": 12}, "interband_ε2": {"0.5 eV": 92, "0.75 eV": 51, "1 eV": 35, "1.25 eV": 27, "1.5 eV": 22, "2 eV": 12, "3 eV": 9.7, "5 eV": 7.1}, "plasmonic_quality_−ε1/ε2_at_633_nm": 0.5, "colour_CIELAB": {"L*": 77, "a*": 3, "b*": 10, "C*": 10}, "sunlight_absorbed_by_an_opaque_piece_percent": 40, "daylight_through_a_10_nm_film_percent": 38, "width_of_hyperbolic_range_eV": 0.0, "absorption_of_a_small_sphere_in_water_um2_per_um3": {"400 to 700 nm": 23, "700 to 1350 nm": 5.4}, "mean_interband_ε2_from_800_to_2500_nm": 41}, "ground_state": {"method": "r²SCAN", "program": "dft", "energy_above_hull_meV_per_atom": 25, "magnetic_order": "none"}, "notes_on_the_results": {"notes": ["The free electrons' plasma energy is 3.20 eV (3.9 along b, 3.0 at 31° from c and 2.6 at 23° from a). The plasmon is given for light polarised in the direction in which the crystal conducts best. That polarisation's ε₁ first rises through zero at 2.90 eV, but with an ε₂ of 8.8 that is too damped to count as a plasmon. The lowest zero that is sharp, or has little loss, is the plasmon at 11.90 eV.", "For light polarised in the direction in which the crystal conducts best, the ε₂ of the transitions between bands is already over 1 at 0.3 eV, the lowest energy that is looked at, so no onset is given. A clear window, in which it stays under 1 just above the plasmon, is looked for only where the plasmon lies under 5 eV.", "At 633 nm, by axis, ε is −8.2 + 11i along b, −7.3 + 14i at 33° from c and −2.6 + 11i at 24° from a. Depending on the polarisation, the reflectance runs from 50 to 63%, a contrast of 13 points.", "The absorption of a small sphere of it in water has no strong, clear peak between 0.5 and 5 eV, but rises to 67 μm² per μm³ by 5 eV. The sphere's plasmon needs ε₁ near −3.5 and a small ε₂.", "From 2.23 eV to 3.98 eV, ε₁ is negative for one polarisation and positive for another, and that is the widest of several such stretches. But to count as hyperbolic it has to be larger in size than ε₂ in both, and no such range is 0.05 eV wide. Within that stretch it comes nearest at 2.59 eV, where ε is −3.0 + 9.8i at 34° from c and 2.9 + 9.5i at 25° from a."]}, "run_times": {"this_property": ["r²SCAN single point with independent-particle optics (9 atoms, 300 k-points, 171 bands, k·p interpolation between the k-points): 3.8 min on 4 vCPUs (AMD EPYC)."]}}